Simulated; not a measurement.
{"formula": "Sr5Nb4O15", "space_group": "P-3c1", "property": "barrier to an ion's migration", "of": {"ion": "Sr", "charge": 2, "mechanism": "vacancy", "path": "the easiest"}, "method": {"name": "HSE06 in a supercell, on paths from nudged elastic bands in the learned potential PET-MAD", "program": "The DFT code, with UPET 0.3.1 and ASE 3.30 for the paths", "known_error": "In our tests on 21 barriers of charged defects in insulators, nearly all of them vacancies, HSE06 missed the measured one by 0.16 eV on average and was too low in 17, where r²SCAN missed by 0.13 eV."}, "notes": ["The barrier is the least energy, above the lowest form of one isolated vacancy, at which the hops that were found join into an endless path. The energy to make the vacancy, its binding to other defects, and zero-point motion are left out.", "The supercell has 144 atoms and repeats every 9.8 Å, with the crystal's lattice held. The vacancy is made by removing Sr²⁺, against a uniform background charge, so no polaron goes with it. The lattice is r²SCAN's, and HSE06's own could give another barrier. The potential has no notion of charge, so its own energies may be those of another charge.", "The potential's own figures and the size corrections come from structures that the learned potential PET-MAD relaxed and DFT didn't. The potential was trained on r²SCAN, and has no notion of charge.", "Each energy has its own size correction, for the strain between the defect and its periodic copies, which the potential finds in a cell of 288 atoms. The nearest copies lie hardly farther off in the larger cell, so it shows only part of the strain. By a sum over point charges, the charge's interaction with its copies makes the barrier too high by about 0.7 eV divided by the static permittivity, which wasn't calculated.", "HSE06 samples the supercell's whole zone with one special k-point.", "An element's sites are numbered in the order in which the structure lists them.", "The search follows a limited number of forms and hops, and can miss a lower path.", "Fixed settings of the search for hops, unless a run says otherwise: BFGS relaxes the defect's forms to 0.015 eV/Å or for 150 steps, whichever comes first. Each hop is first relaxed halfway along, in up to 5 of the roomiest ways past the atoms in between. Only hops that may bear on a barrier, and a few more, get a band, by one of those ways. Another way gets one only if its middle lies below that band's top, so a lower way can be missed. A band starts with 5 to 9 images between its ends, and has springs of 1 eV/Å² and the improved tangent. FIRE moves it to 0.3 eV/Å or for 25 steps, and then, with its top image climbing and looser limits for the others, to 0.04 eV/Å or for 80 steps. A band that passes a resting place is split there. A top image that hasn't settled is then moved on its own, by BFGS. A hop is given up if its ends relax to other places, if over 0.12 eV/Å is left on its top image, or if an atom jumps over 2.2 Å between images. In a larger cell BFGS relaxes each form and saddle to 0.01 eV/Å or for 110 steps, with a saddle kept from moving along its unstable mode, or along its band if none is found. It counts as lost there if its fastest atom's distance to one of its 4 nearest neighbours changes by over 0.3 Å. Any band still running 120 minutes into the search is stopped, and so is any relaxation at 180 minutes.", "Fixed settings of the denser bands in PET-MAD: up to 12 hops that still have no saddle, and may decide the easiest path or the barrier that was asked for, get such bands from two starts, and keep the lower. Those have 7 to 35 images between their ends, whatever number the run has set, and springs of 5 eV/Å². FIRE moves them whole for up to 250 steps, and only then do their top images climb, by BFGS. They are given up 220 minutes into the search, and in this potential the search's other two limits on time are 180 minutes longer than usual.", "Fixed settings of DFT's correction of a hop: it takes up to 10 quasi-Newton steps, which start from the potential's force constants and move no atom over 0.2 Å. They end once the next is predicted to change the energy by under 0.02 eV, or 0.06 after the last that is allowed, and that change is added. A saddle whose first forces reach 0.15 eV/Å (rms) is also tested by a step off it, if any step is left. HSE06 takes its own such steps after the semilocal functional's, from that one's geometry and force constants wherever it has settled the cell.", "The remaining notes are on the crystal's structure and ground state.", "In a wide-gap oxide of Ti, V, Nb, Ta, Mo or W, the gap in r²SCAN is typically 0 to 15% below the measured edge of absorption, by our tests."], "values": {"barrier_eV": 0.5, "path_crosses_the_crystal": "in the ab plane", "hops_calculated_in_DFT": [{"between": "Sr2 and Sr2", "length_Å": 3.55, "saddle_above_the_lowest_form_eV": 0.5}], "neighbours_of_the_moving_ion": {"at_the_limiting_saddle": "4 O at 2.30 to 2.45 Å", "nearest_other_atom_there": "O at 3.09 Å", "nearest_O_there_had_they_not_moved": "1.85 to 2.34 Å", "nearest_O_when_it_is_on_its_lattice_site": "6 at 2.54 to 2.58 Å"}, "size_correction_in_the_barrier_eV": -0.08, "by_the_learned_potential_alone": {"barrier_eV": 0.67, "energies_along_the_limiting_hop_without_size_correction_eV": [0.0, 0.14, 0.51, 0.76, 0.51, 0.16, 0.01], "limiting_hop_bows_by_Å": 0.0}}, "structure": {"cell": {"a": 5.671, "c": 22.955}, "sites": [["Sr", "2a", 0, 0, 0.25], ["Sr", "4d", "1/3", "2/3", 0.0297], ["Sr", "4d", "1/3", "2/3", 0.3584], ["Nb", "4c", 0, 0, 0.0906], ["Nb", "4d", "1/3", "2/3", 0.1972], ["O", "6f", 0.4571, 0, 0.25], ["O", "12g", 0.1025, 0.3322, 0.4444], ["O", "12g", 0.12, 0.3321, 0.6539]], "relaxed_in": "r²SCAN", "starting_structure": "a measured one from the Crystallography Open Database"}, "ground_state": {"method": "r²SCAN", "program": "dft", "energy_above_hull_meV_per_atom": 0, "magnetic_order": "none"}, "notes_on_the_results": {"notes": ["As the potential relaxes it, without DFT, the vacancy is lowest at Sr2. It is 0.50 eV higher at Sr1 and 0.58 eV higher at Sr3.", "For comparison, r²SCAN by the DFT code puts the limiting saddle 0.64 eV above the same form of the vacancy, with the same correction for the cell's size, where HSE06 has 0.50. r²SCAN's forces were already small for the vacancy and the saddle, which it left as the potential had relaxed them.", "On the vacancy as the potential had relaxed it, HSE06 found forces of 0.27 eV/Å (rms), and took 1 step, which moved atoms by up to 0.05 Å. On the saddle as the potential had relaxed it, HSE06 found forces of 0.27 eV/Å (rms), and took 1 step, which moved atoms by up to 0.04 Å.", "Of 8 candidate hops, the potential has a finished band for 4. The search dropped 4 of the 8 beforehand, for lying over about 5 eV halfway or for sliding to another resting place. With no correction for the cell's size, it has the limiting hop's top at 0.76 eV. The lowest hops that this calculation left to the potential are one from Sr2 to Sr3, of 4.16 Å, with its top at 3.02 eV; one from Sr2 to Sr3, of 3.93 Å along c, at 3.29 eV; one from Sr1 to Sr3, of 4.11 Å, at 4.07 eV.", "HSE06's barrier was sought only for the easiest path. In the semilocal functional, the easiest path takes 0.64 eV, and joining hops into one network in all three directions takes 4.08 eV, by a calculation that rests partly on structures which only the potential relaxed.", "In the supercell the potential has 0.76 eV for the saddle that limits its own easiest path, and on the same structures, with no atom moved, a second potential, PET-OMat, has 0.92 eV."]}, "run_times": {"this_property": ["HSE06 single point (48 atoms, 4 k-points): 13 s on 16 vCPUs (AMD EPYC).", "HSE06 single point, 5 runs (143 atoms, 1 k-point, charged cell): 82 s to 2.0 min each on 32 vCPUs (AMD EPYC), summing to 7.9 min.", "r²SCAN single point (48 atoms, 4 k-points): 9 s on 4 vCPUs (AMD EPYC).", "r²SCAN single point, 2 runs (143 atoms, 1 k-point, charged cell): 21 to 24 s each on 16 vCPUs (AMD EPYC).", "The learned potential PET-MAD, relaxations and nudged elastic bands for a vacancy's hops, then single points of the smaller cell in PET-OMat (143 atoms, at least 4 paths, minima and saddles relaxed again with 287 atoms): 11 min on 16 vCPUs (AMD EPYC).", "The learned potential PET-MAD, finite-difference Hessian to precondition DFT's steps, 2 runs (143 atoms): 3.0 to 3.2 min each on 4 vCPUs (Intel Xeon).", "Together these used 7.9 vCPU-hours."]}}